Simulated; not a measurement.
{"formula": "RbNdP4O12", "space_group": "C2/c", "property": "pair of antisites", "of": {"defect": "Nd and Rb on each other's sites", "charge": 0}, "method": {"name": "r²SCAN supercell, relaxed in a fixed cell", "program": "our DFT code", "known_error": "It wasn't checked against measurement; in our tests larger cells changed it by up to 0.52 eV, and may change it by more where the two atoms aren't neighbours or leave their sites."}, "notes": ["Only the neutral defect was calculated, though in a crystal with a gap a charged one may cost less.", "The remaining notes are on the crystal's structure and ground state.", "Nd is calculated as trivalent, with its 4f electrons held in the core, so their moment and levels are left out. Its PAW file is pslibrary's, regenerated with an added f projector that was set by agreement with VASP.", "The gap in r²SCAN is usually too narrow, but the 4f levels that are left out, above all Pr's and Tb's, can really lie inside a wide gap, and make the real one narrower still."], "caution": "Some of these results are doubtful; see the notes after them.", "values": {"energy_to_exchange_two_nearby_atoms_eV": null}, "structure": {"cell": {"a": 7.905, "b": 12.802, "c": 10.685, "beta": 110.98}, "sites": [["Rb", "4e", 0, 0.1868, 0.25], ["Nd", "4e", 0, 0.8783, 0.25], ["P", "8f", 0.0388, 0.3339, 0.9922], ["P", "8f", 0.2167, 0.477, 0.441], ["O", "8f", 0.0624, 0.2528, 0.6064], ["O", "8f", 0.0674, 0.4316, 0.9098], ["O", "8f", 0.0977, 0.3753, 0.4376], ["O", "8f", 0.1488, 0.0089, 0.4208], ["O", "8f", 0.2066, 0.3037, 0.1049], ["O", "8f", 0.2234, 0.0318, 0.6749]], "relaxed_in": "r²SCAN", "starting_structure": "a measured one from the Crystallography Open Database"}, "ground_state": {"method": "r²SCAN", "program": "our DFT code", "energy_above_hull_meV_per_atom": 0, "magnetic_order_without_4f_moments": "none"}, "notes_on_the_results": {"notes": ["Its energy isn't settled. One Rb lies 7.8 Å away, about as far as the supercell reaches, yet its bond to one O, which is 5.0 Å from the defect, goes from 3.33 to 3.05 Å. So the distortion may be that of the defect and its copies together, and a lone one's may differ. In a supercell of 108 atoms that repeats every 11.9 Å, the calculation gave 3.64 eV for the exchange of Nd–Rb (3.95 Å). A lone swap's energy in this crystal may be very different, so nothing here counts as a value. A learned potential (PET-OMat) gave DFT its first guess."]}, "run_times": {"this_property": ["The learned potential PET-OMat, relaxations of a supercell with an antisite pair (108 atoms, 1 defect position): 3.5 min on 16 vCPUs (AMD EPYC).", "Our DFT code, r²SCAN relaxation in a fixed cell, 3 runs (108 atoms, 4 k-points): from 49 s (10 steps) to 1.7 min (15 steps) on 16 vCPUs (Intel Xeon), summing to 3.5 min.", "Our DFT code, r²SCAN single point, 6 runs: from 13 s (36 atoms, 48 k-points) to 68 s (108 atoms, 16 k-points) on 16 vCPUs (AMD EPYC), summing to 3.6 min.", "Our DFT code, r²SCAN single point (36 atoms, 12 k-points): 14 s on 4 vCPUs (Intel Xeon).", "Together these used 2.8 vCPU-hours.", "Its runs, timed or not, include those on the perfect crystal."]}}